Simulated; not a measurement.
{"formula": "Y3PdO", "space_group": "Cmcm", "property": "orbital make-up of the electronic states", "method": {"name": "r²SCAN, with Löwdin's projections of the states", "program": "our DFT code", "known_error": "In our tests on 61 crystals, our DFT code and VASP agreed within 0.05 eV on a centre and 1 point on a share nine times in ten, but another choice of orbitals often changes a share by 10 to 60% of itself, and typically moves a centre by 0.1 eV, or by 0.3 for an early metal's d and 0.7 for a metal's p."}, "notes": ["Our DFT code projects the states on free atoms' orbitals, made orthogonal by Löwdin's method, and our own script averages over energy, so counts and shares are approximate.", "A shell's centre is the mean energy of the middle 80% of its filled states, over all its element's atoms, and its marks are the means around their 10% and 90% points. Its count includes its share of the bonds, so a formally empty shell has one too.", "What a shell has below the lowest energy that is counted, as in the 2s bands of N, O and F, is left out, so its count can be short.", "Energies are from the Fermi level, and states are counted down to −12 eV. A shell may have gaps between its marks, so its centre is a mean and needn't be a level. Weight in a distant band can pull a mark far out, and the centre too.", "Densities of states are of both spins, and are converged to about 5%, except beside narrow peaks and in dips. Those at the Fermi level are averaged over about 0.1 eV, so beside a steep edge they take in its tail.", "The rest of the states lies in shells that aren't named, such as most elements' outer s, or in no orbital, as between the atoms. Most metals' empty p shells aren't projected on, so their neighbours' counts and shares take in part of that weight.", "The d shell of Y is wide enough to take in part of the neighbours' states, so its weight in the filled states and at the Fermi level can be too high."], "caution": "The crystal's structure or ground state is in some doubt; see the notes after the results.", "values": {"filled_shells": {"Y 4d": {"electrons_per_atom": 1.9, "centre_eV": -1.93, "lower_mark_eV": -5.6, "upper_mark_eV": -0.2}, "Pd 4d": {"electrons_per_atom": 9.2, "centre_eV": -3.49, "lower_mark_eV": -3.8, "upper_mark_eV": -3.1}, "O 2p": {"electrons_per_atom": 4.9, "centre_eV": -5.7, "lower_mark_eV": -6.1, "upper_mark_eV": -4.6}}, "states_at_the_fermi_level_per_eV_per_atom": 0.73, "mean_states_per_eV_per_atom_in_ranges_from_the_fermi_level": {"−1.5 to 0 eV": 0.59, "−0.3 to 0 eV": 0.72, "0 to 0.3 eV": 0.87, "0 to 1.5 eV": 0.69}, "shares_at_the_fermi_level_percent": {"Y 4d": 79, "Pd 4d": 6, "O 2p": 1, "the rest": 15}, "states_at_the_fermi_level_per_eV_per_atom_of_its_element": {"Y 4d": 0.96, "Pd 4d": 0.2, "O 2p": 0.035}}, "structure": {"cell": {"a": 3.655, "b": 12.256, "c": 9.282}, "sites": [["Y", "4c", 0, 0.0625, 0.25], ["Y", "8f", 0, 0.3713, 0.0635], ["Pd", "4c", 0, 0.752, 0.25], ["O", "4a", 0, 0, 0]], "relaxed_in": "r²SCAN", "starting_structure": "a calculated one from the Alexandria database"}, "ground_state": {"method": "r²SCAN", "program": "our DFT code", "energy_above_hull_meV_per_atom": 59, "magnetic_order": "none", "kind_of_order_is_decided_in_this_method": false}, "notes_on_the_results": {"notes": ["Within 1.5 eV of the Fermi level the density of states, per eV and atom and averaged over about 0.1 eV, is highest (0.93) at +0.15 eV. Within 1.5 eV of the Fermi level it is lowest (0.24) at the lower end of that range.", "The remaining notes are on the crystal's structure and ground state.", "The magnetic order is undecided, since the lowest states are too close to rank with confidence."]}, "run_times": {"this_property": ["Our DFT code, r²SCAN single point with density of states (10 atoms, 400 k-points, 2,527-point k-mesh for the density of states): 33 s on 16 vCPUs (AMD EPYC)."]}}